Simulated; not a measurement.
{"formula": "AgBiO3", "space_group": "R-3", "property": "Bader charges", "method": {"name": "r²SCAN, with Bader's analysis of the density", "program": "our DFT code", "known_error": "In our tests on over 100 crystals, our DFT code's and VASP's mean charges of an element differed by 0.01 e in the median, and by about 0.3 e at most, in perchlorates, where our DFT code's match a calculation with all the electrons."}, "notes": ["A Bader charge is not an oxidation state: in a salt it's usually smaller, and in an alloy it also counts how the atoms share the space.", "Our own script averages the atoms' charges, and gives any maximum of the density on a bond between two like atoms of a non-metal or metalloid to those atoms.", "Electrons between the atoms, as in an electride, count as an atom's unless the density has a maximum there.", "The values leave out spin–orbit coupling.", "The remaining notes are on the crystal's structure and ground state.", "r²SCAN puts Cu's and Ag's filled d levels too high, so such a compound's gap is typically 0.8 to 1.5 eV too narrow, and can close."], "structure": {"cell": {"a": 5.682, "c": 15.803}, "sites": [["Ag", "6c", 0, 0, 0.1319], ["Bi", "6c", 0, 0, 0.3425], ["O", "18f", 0.015, 0.3862, 0.925]], "relaxed_in": "r²SCAN", "starting_structure": "a measured one from the Crystallography Open Database"}, "values": {"mean_charges_e": {"Ag": 0.78, "Bi": 2.48, "O": -1.08}, "mean_basin_volumes_Å3": {"Ag": 18.4, "Bi": 13.6, "O": 13.9}}, "ground_state": {"method": "r²SCAN", "program": "our DFT code", "energy_above_hull_meV_per_atom": 61, "magnetic_order": "none"}, "run_times": {"this_property": ["Our DFT code, r²SCAN single point with Bader charges (10 atoms, 9×9×9 k-mesh): 8 s on 16 vCPUs (AMD EPYC)."]}}